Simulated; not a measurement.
{"formula": "FePd6Sn", "space_group": "P4/mmm", "property": "plasma frequency and Fermi velocity", "method": {"name": "r²SCAN", "program": "The DFT code and BoltzTraP2 26.3.1", "known_error": "In our tests on 28 metals, its plasma frequencies missed the measured ones by 13% in the median and were mostly too high, most of all in the magnets Fe and FeSn, at 1.7 and 2.6 times the measured."}, "notes": ["BoltzTraP2 interpolated the bands from 546 irreducible k-points. The sums over the Fermi surface are at 300 K, without spin–orbit coupling. The plasma frequency is Drude's, unscreened. All electrons are taken to have one mean free path λ, which isn't calculated. Correlations that make electrons heavier are left out.", "These are the figures of the magnetic order that is given, and can change much with that order.", "The remaining notes are on the crystal's structure and ground state.", "r²SCAN puts the magnetic metals Cr, Fe and Co too low in energy beside many of their compounds, so one that has been made can seem unstable, most of all where that element is among its competing phases.", "r²SCAN can give a metal moments that are too large, or that the real one lacks, and can choose the wrong order."], "values": {"plasma_frequency_eV": 3.16, "rms_fermi_velocity_1e5_m_per_s": 3.2, "resistivity_times_mean_free_path_1e-16_ohm_m2": 18.3, "lowest_plasma_frequency_eV": 2.76, "highest_plasma_frequency_eV": 3.35, "resistivity_times_mean_free_path_along_best_axis_1e-16_ohm_m2": 16.9, "resistivity_times_mean_free_path_along_worst_axis_1e-16_ohm_m2": 21.8}, "structure": {"cell": {"a": 3.95, "c": 7.805}, "sites": [["Fe", "1a", 0, 0, 0], ["Pd", "1c", 0.5, 0.5, 0], ["Pd", "1d", 0.5, 0.5, 0.5], ["Pd", "4i", 0, 0.5, 0.2394], ["Sn", "1b", 0, 0, 0.5]], "relaxed_in": "r²SCAN", "starting_structure": "a calculated one from the Alexandria database"}, "ground_state": {"method": "r²SCAN", "program": "dft", "energy_above_hull_meV_per_atom": 20, "magnetic_order": "antiferromagnetic"}, "notes_on_the_results": {"notes": ["The plasma frequency is 3.35 eV in the ab plane and 2.76 along c, with a root mean square of 3.16. On their own k-mesh, these sums have 0.57 states per eV and atom at the Fermi level.", "The resistivity times λ is 16.9 × 10⁻¹⁶ Ω m² in the ab plane and 21.8 along c, with a harmonic mean of 18.3."]}, "run_times": {"this_property": ["r²SCAN single point with band energies, 11 runs (16 atoms, 392 k-points, spin-polarised): from 37 s (bands at 44 k-points) to 78 s (bands at 273 k-points) on 16 vCPUs (AMD EPYC), summing to 10 min.", "BoltzTraP2, band interpolation and Boltzmann transport, 4 runs (16 atoms): from 5 s (26 bands, 98 irreducible k-points) to 9 s (26 bands, 225 irreducible k-points) on 4 vCPUs (AMD EPYC), summing to 27 s.", "Together these used 2.7 vCPU-hours."]}}